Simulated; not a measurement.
{"formula": "CsIn2NpCl6", "space_group": "R3", "property": "effective masses", "method": {"name": "r²SCAN+rVV10 without spin–orbit coupling or phonons, as the bare bands' conductivity masses, averaged over each edge's carriers at 300 K", "program": "The DFT code and BoltzTraP2 26.3.1"}, "notes": ["A carrier's mass is the harmonic mean over directions.", "The distance to the next band is the least at one k-point, among the states within 0.1 eV of the edge.", "A density-of-states mass is that of one band with both spins which would hold as many carriers.", "The moments are held in their order, which a real crystal may have lost at 300 K. Another order, even of nearly the same energy, can halve or double a heavy mass.", "Values are capped at 50 mₑ. A heavier mass is only rough, and the interpolation's noise can make it far too light.", "In reality an actinide's 5f bands are much changed by spin–orbit coupling and by correlation, which are left out, so the figures for any edge that is made of them are only a rough guide.", "Coordinates of k are in the reciprocal axes of the conventional cell.", "The remaining notes are on the crystal's structure and ground state.", "A partly filled 5f shell has several states in r²SCAN, and a calculation can end in one that is up to 0.1 eV per atom above the lowest, with another gap and another ranking of the magnetic orders.", "The ground state's moments on neptunium are the spins alone, without the orbital moments that spin–orbit coupling brings. The real moments on neptunium, and their order, may be quite different, or they may vanish.", "r²SCAN puts the filled 5f levels of neptunium too high and the empty ones too low, so the real gap may be much wider than r²SCAN's, as it was by 1.5 to 2 eV in our tests of three dioxides.", "r²SCAN+rVV10 can choose the wrong magnetic order, or give one to a crystal that really has none."], "caution": "Some of these results are doubtful; see the notes after them.", "structure": {"cell": {"a": 8.076, "c": 17.9}, "sites": [["Cs", "3a", 0, 0, 0], ["In", "3a", 0, 0, 0.2464], ["In", "3a", 0, 0, 0.7661], ["Np", "3a", 0, 0, 0.5409], ["Cl", "9b", 0.0771, 0.3422, 0.1356], ["Cl", "9b", 0.1065, 0.7073, 0.3152]], "relaxed_in": "r²SCAN+rVV10", "starting_structure": "a calculated one from the Alexandria database"}, "values": {"electron_mass_mₑ": "over 50", "electron_masses_by_direction_mₑ": {"in the ab plane": "over 50", "along c": "over 50"}, "electron_density_of_states_mass_mₑ": 18, "effective_density_of_conduction_states_at_300_K_per_cm3": 1.9e+21, "conduction_bottom_at": "zone-boundary point k = (0, 0.5, 1)", "distance_to_the_next_conduction_band_of_its_spin_eV": 0.1, "distance_to_the_conduction_bottom_of_the_other_spin_eV": 0.57, "hole_mass_mₑ": "over 50", "hole_masses_by_direction_mₑ": {"in the ab plane": "over 50", "along c": "over 50"}, "hole_density_of_states_mass_mₑ": 17, "effective_density_of_valence_states_at_300_K_per_cm3": 1.8e+21, "valence_top_at": "zone-boundary point k = (0, 0, 1.5)", "distance_to_the_next_valence_band_of_its_spin_eV": 0.12, "distance_to_the_valence_top_of_the_other_spin_eV": 1.22}, "ground_state": {"method": "r²SCAN+rVV10", "program": "dft", "energy_above_hull_meV_per_atom": 101, "magnetic_order": "ferromagnetic", "kind_of_order_is_decided_in_this_method": false}, "notes_on_the_results": {"notes": ["Electrons, whose edge lies at the zone-boundary point k = (0, 0.5, 1): 92 mₑ in the ab plane and 120 along c, with a harmonic mean of 99. Their density-of-states mass, that of one band with both spins which would hold as many carriers as all their valleys do, is 18.2 mₑ. At the edge's own wavevector, the next band of its spin lies 0.12 eV higher. Among the states within 0.1 eV of the edge, that vertical distance falls to about 0.10 eV. The other spin's edge lies about 0.57 eV higher.", "Holes, whose edge lies at the zone-boundary point k = (0, 0, 1.5): 330 mₑ in the ab plane and 720 along c, with a harmonic mean of 400. Their density-of-states mass, that of one band with both spins which would hold as many carriers as all their valleys do, is 17.4 mₑ. At the edge's own wavevector, the next band of its spin lies 0.15 eV lower. Among the states within 0.1 eV of the edge, that vertical distance falls to about 0.12 eV. The other spin's edge lies about 1.22 eV lower.", "The gap of these bands, 1.92 eV, is well under HSE06's, 3.61, so their edges may be other states than the real ones, or have other shapes.", "The remaining notes are on the crystal's structure and ground state.", "The crystal's relaxation moved far from the starting structure.", "The magnetic order is undecided, since the lowest states are too close to rank with confidence. The spins lie 7.6 Å or more apart and hardly couple, so they would be paramagnetic at all but the lowest temperatures."], "on_the_method": {"known_error": "We have no test on magnets or on bands as narrow as its electrons' and holes', whose masses depend strongly on the functional, and whose real carriers often hop as small polarons."}}, "run_times": {"this_property": ["r²SCAN+rVV10 single point with band energies, 5 runs (10 atoms, 6×6×6 k-mesh, spin-polarised): from 57 s (bands at 2 k-points) to 3.0 min (bands at 320 k-points) on 16 vCPUs, summing to 7.6 min.", "BoltzTraP2, band interpolation and Boltzmann transport (10 atoms, 7 bands, 30 irreducible k-points): 4 s on 4 vCPUs (AMD EPYC).", "Together these used 2.0 vCPU-hours."]}}